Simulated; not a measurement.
{"formula": "Y11Co4In9", "space_group": "Cmmm", "property": "Bader charges", "method": {"name": "r²SCAN, with Bader's analysis of the density", "program": "our DFT code", "known_error": "In our tests on over 100 crystals, our DFT code's and VASP's mean charges of an element differed by 0.01 e in the median, and by about 0.3 e at most, in perchlorates, where our DFT code's match a calculation with all the electrons."}, "notes": ["Sites are numbered by element in the order of the structure's list, and are given only where an element's atoms differ by 0.05 e or more.", "A Bader charge is not an oxidation state: in a salt it's usually smaller, and in an alloy it also counts how the atoms share the space.", "Our own script averages the atoms' charges, and gives any maximum of the density on a bond between two like atoms of a non-metal or metalloid to those atoms.", "Electrons between the atoms, as in an electride, count as an atom's unless the density has a maximum there.", "The remaining notes are on the crystal's structure and ground state.", "r²SCAN puts the magnetic metals Cr, Fe and Co too low in energy beside many of their compounds, so one that has been made can seem unstable, most of all where that element is among its competing phases.", "r²SCAN can give a metal moments that are too large, or that the real one lacks, and can choose the wrong order."], "caution": "The crystal's structure or ground state is in some doubt; see the notes after the results.", "values": {"mean_charges_e": {"Y": 1.46, "Co": -1.32, "In": -1.2}, "charges_of_unlike_sites_e": {"Y1": 1.41, "Y2": 1.52, "Y3": 1.4, "Y4": 1.53, "Y5": 1.44, "In1": -0.74, "In2": -1.25, "In3": -1.25}, "mean_basin_volumes_Å3": {"Y": 17.5, "Co": 22.8, "In": 32.3}}, "structure": {"cell": {"a": 14.357, "b": 21.543, "c": 3.713}, "sites": [["Y", "2a", 0, 0, 0], ["Y", "4g", 0.3051, 0, 0], ["Y", "4i", 0, 0.1614, 0], ["Y", "4i", 0, 0.3688, 0], ["Y", "8p", 0.2496, 0.1676, 0], ["Co", "8q", 0.1443, 0.4037, 0.5], ["In", "2c", 0.5, 0, 0.5], ["In", "8q", 0.107, 0.2617, 0.5], ["In", "8q", 0.1464, 0.0719, 0.5]], "relaxed_in": "r²SCAN", "starting_structure": "a calculated one from the Alexandria database"}, "ground_state": {"method": "r²SCAN", "program": "our DFT code", "energy_above_hull_meV_per_atom": 12, "magnetic_order": "ferromagnetic", "kind_of_order_is_decided_in_this_method": false}, "notes_on_the_results": {"notes": ["The remaining notes are on the crystal's structure and ground state.", "The magnetic order is undecided, since the lowest states are too close to rank with confidence."]}, "run_times": {"this_property": ["Our DFT code, r²SCAN single point with Bader charges (24 atoms, 176 k-points, spin-polarised): 2.5 min on 16 vCPUs (AMD EPYC)."]}}